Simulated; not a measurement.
{"material": "amorphous Ta₈₀Hf₁₃Sc₇ oxide", "nominal_atomic_percent": {"Hf": 3.86, "O": 70.28, "Sc": 2.08, "Ta": 23.77}, "how_its_cells_were_made": "The learned potential PET-MAD-S 1.6 cooled 6 melts of about 101 atoms (starting temperature 4200 to 4400 K) at 93 to 98 K/ps, with its pressure corrected to DFT's, to 45% of their starting temperature, and then to 300 K in a few ps. VASP, in r²SCAN+rVV10 without spin, then relaxed each glass's atoms and volume at 0 K. Springs kept the hot anions from pairing. So fast a quench leaves more disorder than a real glass has, and the composition may really crystallise or unmix.", "cell": "Number 5 of 6. One cell's values scatter about the glass's.", "atoms_in_the_cell": {"Hf": 4, "O": 71, "Sc": 2, "Ta": 24}, "structure": {"method": "A learned potential's quench, last relaxed in r²SCAN+rVV10 by our DFT code.", "cubic_cell_side_angstrom": 10.973, "positions_angstrom": {"Hf": [[3.01, 9.0, 7.09], [1.98, 1.14, 8.21], [9.36, 5.66, 10.6], [7.97, 7.03, 4.4]], "O": [[6.54, 0.12, 4.9], [6.4, 5.99, 3.41], [2.5, 3.97, 1.2], [8.65, 10.34, 2.87], [2.57, 8.72, 5.0], [0.0, 2.69, 0.45], [5.57, 10.87, 9.76], [3.07, 2.17, 9.6], [9.32, 0.71, 8.89], [6.65, 8.58, 8.88], [1.22, 6.02, 4.5], [8.51, 5.0, 4.37], [4.46, 7.02, 5.4], [6.7, 3.89, 8.66], [10.48, 9.66, 1.24], [3.9, 8.48, 8.92], [10.94, 4.39, 2.73], [5.04, 7.04, 10.75], [10.71, 5.2, 6.5], [9.31, 7.75, 0.24], [0.93, 7.96, 2.51], [0.0, 0.24, 7.01], [8.14, 10.39, 10.87], [10.91, 9.64, 4.44], [4.75, 9.6, 6.09], [0.6, 0.68, 9.75], [7.83, 7.61, 2.34], [0.53, 7.9, 6.52], [8.65, 4.41, 1.06], [4.94, 2.62, 6.68], [2.74, 4.33, 6.5], [2.13, 2.98, 3.71], [4.04, 1.24, 4.88], [3.83, 9.75, 0.44], [5.69, 3.23, 10.79], [9.34, 0.96, 5.16], [4.89, 5.97, 8.4], [9.7, 4.1, 9.47], [7.95, 1.89, 2.34], [7.56, 6.2, 9.57], [0.02, 1.43, 2.81], [6.01, 3.44, 2.52], [10.75, 3.19, 5.02], [2.31, 7.45, 10.92], [6.39, 5.32, 0.82], [6.56, 8.51, 4.39], [6.43, 4.76, 6.15], [6.45, 8.79, 0.8], [4.52, 10.17, 3.21], [1.75, 1.87, 6.29], [1.53, 5.57, 9.14], [3.71, 0.22, 7.53], [4.52, 7.55, 2.6], [7.18, 2.62, 4.89], [9.17, 9.19, 8.12], [1.67, 10.0, 8.13], [3.88, 4.78, 10.26], [0.29, 2.59, 8.18], [7.88, 7.2, 6.47], [9.93, 6.71, 8.69], [0.14, 6.06, 0.47], [4.49, 4.2, 4.58], [2.58, 7.0, 7.58], [6.7, 1.11, 7.47], [8.82, 2.81, 7.07], [2.4, 1.55, 1.23], [9.96, 7.07, 4.32], [0.3, 8.83, 9.89], [8.17, 2.19, 10.55], [4.79, 1.42, 1.19], [1.91, 10.43, 2.55]], "Sc": [[7.38, 0.65, 9.45], [4.37, 5.43, 6.47]], "Ta": [[6.01, 7.04, 1.65], [10.71, 10.21, 8.69], [3.7, 2.81, 0.23], [7.94, 0.87, 3.99], [10.46, 2.02, 6.45], [8.14, 7.63, 8.23], [3.07, 2.91, 5.3], [5.83, 5.11, 9.89], [6.91, 3.07, 6.99], [7.3, 3.16, 1.09], [3.16, 6.51, 9.5], [0.11, 10.55, 2.84], [4.74, 8.55, 4.36], [0.9, 7.89, 4.48], [1.09, 2.98, 2.05], [5.14, 0.6, 6.28], [6.32, 4.24, 4.16], [8.47, 9.2, 1.22], [10.13, 2.31, 9.81], [0.54, 6.35, 7.64], [0.54, 7.85, 0.59], [10.49, 5.01, 4.46], [3.63, 0.01, 1.79], [5.24, 9.13, 10.13]]}}, "density": {"method": "The volume that VASP's r²SCAN+rVV10 gave after the learned potential's quench.", "known_error": "It was 4% from the measured density (root mean square) in 45 oxide glasses and dense films.", "g_per_cm3": 7.9}, "thermal_conductivity": {"method": "Calculated by the harmonic theory of Allen and Feldman, in r²SCAN+rVV10 without spin, by our plane-wave PAW DFT code. That relaxed the cell's atoms again at its volume, to 0.003 eV/Å, and found its force constants by perturbation theory, at 500 eV and Γ. They were interpolated to 4×4×4 wavevectors, with the long-ranged forces of the Born charges. A mode's diffusivity sums its couplings to the others by the heat flux, and we gave that sum's delta function a Gaussian's standard deviation of 1.1 meV, which is four spacings of the lower half of the modes. The modes have Bose–Einstein statistics, and the structure is frozen at every temperature. Anharmonicity, the long free paths of sound waves, any electrons' heat and a film's interfaces are left out.", "known_error": "It usually reads low, and it failed its check on films. For about 55 bulk oxide glasses at room temperature, it gave a median 0.8 of the measured value, and 0.65 to 1.1 for eight in ten. About a quarter of those were measured as diffusivities, which we multiplied by our own heat capacities. For 19 oxide and nitride films the median was 0.8 too, but that range was 0.5 to 1.6, and it predicted the changes between one laboratory's films no better than assuming none. In–Zn and In–Ga–Zn oxides read 0.45 to 0.75, and no oxide of Hf or Zr could be checked. Other temperatures are nearly unchecked, and the cold values can be much lower still, as Si₃N₄'s was at 100 K.", "cautions": ["Some of these results are doubtful; see the notes after them."], "at_300_k_w_per_m_k": 0.759, "along_x_y_and_z_at_300_k_w_per_m_k": [0.765, 0.709, 0.804], "by_temperature_w_per_m_k": {"100 K": 0.394, "150 K": 0.531, "200 K": 0.631, "250 K": 0.705, "300 K": 0.759, "400 K": 0.83, "500 K": 0.872, "600 K": 0.898}, "notes_on_the_results": {"cautions": ["In this cell, some interpolated modes away from Γ are imaginary, and are left out."]}}, "dielectric_response": {"method": "Perturbation theory in r²SCAN+rVV10 by our DFT code, on a shifted 2×2×2 mesh, with the ions' part from the harmonic modes at Γ. One soft mode can dominate that part in a cell.", "known_error": "These weren't themselves checked against measurements. In 356 oxide cells both constants were a median 2% above those of a method in VASP, whose static constant erred by about 25% against measured oxides. That one was 1.6 to 1.8 times too high for five of nine films with much La or Zr, and only 0.4 to 0.6 of the four highest measured constants, those of Nb₂O₅, SrTa₂O₆, LaLuO₃ and a bismuth borate.", "electronic_dielectric_constant": 4.47, "static_dielectric_constant": 24.3, "mean_born_charges_e": {"Hf": 5.33, "O": -2.51, "Sc": 4.12, "Ta": 6.19}}, "run_times": ["r²SCAN+rVV10 relaxation, perturbation theory with a field and Allen–Feldman sums in our DFT code (101 atoms): 595 s on 16 vCPUs (AMD EPYC)."]}